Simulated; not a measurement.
{"material": "Ru(0001) on TiO₂(001) (brookite structure)", "family": "metal films on oxides and halides", "design": {"metal": "Ru(0001)", "substrate": "brookite-TiO2(001)"}, "interface": "Ru(0001) on TiO₂(001) (brookite structure)", "metal_structure": "hcp", "model": "A clean film on a clean face, at 0 K. It is strained to a common cell with at least six of its atoms to a layer, and never to a smaller one or a multiple of that, even where the two lattices match, so it usually meets the face at many different sites. The work of adhesion is the work to part them, or twice the metal's surface energy if that is less. The contact angle follows from it by the Young–Dupré equation.", "method": "r²SCAN+rVV10 with PAW at 450 eV, in the DFT code. The learned potential PET-MAD searched for the face's reconstruction and the film's placing, and DFT relaxed the lowest that it found, with the ceramic's lower half held and the film's outer layers rigid. There is no dipole correction. Each material's crystal and surface energy, and an insulator's band edges, were calculated once beforehand, and aren't among this design's timed runs.", "check_against_measurements": {"summary": "The work of adhesion was compared with published wetting, mostly read at second hand (Harding 1970, Ogino 1973, Li 1992, Gladkikh 2015, and others). Nearly all is of liquid drops, whose works were divided by 0.78, the median ratio of the liquids' measured tensions to the calculated surface energies. On 46 pairs, changes were 0.73 J/m² off, against 0.84 for predicting none, but changes of substrate alone were no better than predicting none, and Fe, Co and Ni on silica came out about 1 J/m² too low. So the least change is supported only for a change of metal. A single contact angle, fitted to all pairs, does better, at 0.60. Pairs that reacted in the laboratory were left out, though some are allowed here, such as Ti on MgO. The angle was not scored, and the height and the barrier are unchecked. Three pairs that were found later, on Y₂O₃ and BaTiO₃, were missed by 0.4 to 0.6 J/m², and leave those figures nearly as they are. Only 16 of the listed crystals were compared, so the rest are unchecked, as are films of Sb, Bi and compounds.", "properties": {"work of adhesion": {"bar": "missed, with an error in a change of 0.73 J/m² where at most 0.45 was allowed, and 73% of signs right where 80% were needed", "least_change_taken_as_resolved": "0.8 J/m²"}}, "failed": {"a work of adhesion's change between two substrates": "an error in a change of 0.68 J/m², against a bar of 0.45 and 0.60 for predicting no change"}}, "known_limit": "The work to part is the strained film's, while the metal's surface energy is the unstrained one. The contact angle, the cap on the work of adhesion and any interface energy therefore mix the two, and may be biased where the strain changes the film's area by over 5%, as it does in this cell. The size of that bias wasn't calculated.", "warnings": ["A barrier below about 1 eV may be no barrier at all, since r²SCAN's Fermi level stops near its own conduction edge, which lies up to 0.8 eV below HSE06's.", "There is no Hubbard U, and no spin unless the metal is a magnet, so electrons that pass to the oxide's cations are poorly described."], "work_of_adhesion_J_per_m2": 1.55, "work_to_part_J_per_m2": 1.55, "work_to_part_before_sides_relax_J_per_m2": 2.04, "work_to_part_by_PET_MAD_J_per_m2": 1.0, "given_back_as_sides_relax_J_per_m2": {"film": 0.07, "ceramic": 0.42}, "contact_angle_degrees": 121, "metal_surface_energy_J_per_m2": 3.24, "ceramic_surface_energy_mean_of_both_faces_J_per_m2": 1.31, "first_layer_above_highest_ceramic_atom_angstrom": 2.06, "first_layer_to_nearest_ceramic_atom": {"Ru–O": {"least_angstrom": 2.07, "mean_angstrom": 2.58, "film_atoms": 8, "film_atoms_near_the_least": 4, "near_means_within_angstrom": 0.35}, "Ru–Ti": {"least_angstrom": 2.79, "mean_angstrom": 3.08, "film_atoms": 8, "film_atoms_near_the_least": 4, "near_means_within_angstrom": 0.35}}, "in_the_top_angstrom_of_a_cell_of_the_bare_face": "4 O and 2 Ti", "area_angstrom2": 47.0, "film_principal_strains": [-0.018, -0.0501], "angle_as_laid_between_film_shortest_in_plane_bond_and_face_shortest_repeat_degrees": 0.0, "k_mesh": [5, 3, 1], "electron_barrier_with_HSE06_edges_eV": 0.82, "ceramic_HSE06_gap_on_its_mesh_eV": 3.87, "barrier_range_over_the_middle_atoms_eV": 0.42, "barrier_definition": "The bulk's HSE06 conduction edge, lined up on the electrostatic potential at the slab's middle atoms, less the slab's r²SCAN+rVV10 Fermi level. The range is the span of those atoms' line-ups. That span is between single sites of a thin, relaxed slab, and isn't the mean's error. In 173 test designs the innermost atoms alone moved the mean by at most about 0.25 eV.", "bulk_HSE06_and_r2SCAN_edges_seconds_on_16_CPUs": 169, "crystals": ["TiO₂ is indexed in Pbca, with a = 5.121 Å, b = 9.170 Å, c = 5.443 Å, as DFT relaxed it. It started from the Crystallography Open Database's entry 9009087, which PET-MAD relaxed first."], "structure_relaxed_by_PET_MAD": {"cell_angstrom": [[5.121, 0.0, 0.0], [0.0, 9.17, 0.0], [0.0, 0.0, 29.501]], "elements": ["O", "O", "O", "O", "Ti", "Ti", "Ti", "Ti", "O", "O", "O", "O", "O", "O", "O", "O", "Ti", "Ti", "Ti", "Ti", "O", "O", "O", "O", "O", "O", "O", "O", "Ti", "Ti", "Ti", "Ti", "O", "O", "O", "O", "O", "O", "O", "O", "Ti", "Ti", "Ti", "Ti", "O", "O", "O", "O", "Ru", "Ru", "Ru", "Ru", "Ru", "Ru", "Ru", "Ru", "Ru", "Ru", "Ru", "Ru", "Ru", "Ru", "Ru", "Ru", "Ru", "Ru", "Ru", "Ru", "Ru", "Ru", "Ru", "Ru", "Ru", "Ru", "Ru", "Ru", "Ru", "Ru", "Ru", "Ru"], "positions_angstrom": [[0.576, 4.658, 5.5], [1.985, 0.072, 5.5], [2.926, 6.68, 5.737], [4.757, 2.095, 5.736], [3.199, 1.218, 6.2], [4.484, 5.803, 6.2], [2.072, 7.882, 6.796], [0.49, 3.297, 6.796], [2.233, 2.518, 7.031], [0.328, 7.103, 7.031], [4.106, 4.498, 7.357], [3.577, 9.082, 7.356], [1.58, 4.518, 8.391], [0.981, 9.103, 8.391], [4.853, 2.433, 8.517], [2.829, 7.018, 8.518], [4.504, 8.009, 8.71], [3.178, 3.425, 8.71], [0.709, 1.182, 9.699], [1.852, 5.767, 9.699], [0.182, 6.699, 9.786], [2.379, 2.114, 9.786], [3.502, 4.675, 9.997], [4.18, 0.09, 9.997], [0.948, 4.681, 11.137], [1.612, 0.095, 11.135], [2.774, 6.714, 11.321], [4.907, 2.128, 11.322], [3.261, 1.18, 11.4], [4.42, 5.764, 11.399], [1.894, 7.993, 12.409], [0.664, 3.408, 12.41], [2.323, 2.436, 12.579], [0.236, 7.022, 12.58], [4.149, 4.488, 12.73], [3.532, 9.072, 12.729], [1.541, 4.469, 13.878], [1.019, 9.055, 13.875], [4.902, 2.473, 14.074], [2.777, 7.058, 14.076], [4.479, 7.975, 14.158], [3.199, 3.392, 14.162], [0.733, 1.252, 15.057], [1.824, 5.836, 15.061], [0.183, 6.711, 15.35], [2.374, 2.125, 15.351], [3.406, 4.643, 15.501], [4.276, 0.061, 15.496], [5.153, 6.738, 17.481], [2.568, 6.743, 17.628], [3.829, 4.45, 17.512], [5.121, 2.159, 17.629], [1.269, 4.438, 17.614], [2.534, 2.152, 17.485], [3.859, 9.036, 17.51], [1.298, 9.021, 17.614], [3.86, 7.528, 19.672], [1.278, 7.505, 19.698], [2.573, 5.221, 19.684], [3.828, 2.942, 19.671], [5.117, 5.232, 19.647], [1.287, 2.922, 19.7], [2.57, 9.817, 19.649], [5.114, 9.805, 19.682], [5.124, 6.74, 21.873], [2.563, 6.74, 21.873], [3.844, 4.448, 21.873], [5.124, 2.156, 21.873], [1.283, 4.448, 21.873], [2.563, 2.156, 21.873], [3.844, 9.033, 21.873], [1.283, 9.033, 21.873], [3.844, 7.504, 24.001], [1.283, 7.504, 24.001], [2.563, 5.212, 24.001], [3.844, 2.92, 24.001], [5.124, 5.212, 24.001], [1.283, 2.92, 24.001], [2.563, 9.797, 24.001], [5.124, 9.797, 24.001]]}, "structure_relaxed_by_DFT": {"cell_angstrom": [[5.121, 0.0, 0.0], [0.0, 9.17, 0.0], [0.0, 0.0, 29.501]], "elements": ["O", "O", "O", "O", "Ti", "Ti", "Ti", "Ti", "O", "O", "O", "O", "O", "O", "O", "O", "Ti", "Ti", "Ti", "Ti", "O", "O", "O", "O", "O", "O", "O", "O", "Ti", "Ti", "Ti", "Ti", "O", "O", "O", "O", "O", "O", "O", "O", "Ti", "Ti", "Ti", "Ti", "O", "O", "O", "O", "Ru", "Ru", "Ru", "Ru", "Ru", "Ru", "Ru", "Ru", "Ru", "Ru", "Ru", "Ru", "Ru", "Ru", "Ru", "Ru", "Ru", "Ru", "Ru", "Ru", "Ru", "Ru", "Ru", "Ru", "Ru", "Ru", "Ru", "Ru", "Ru", "Ru", "Ru", "Ru"], "positions_angstrom": [[0.576, 4.658, 5.5], [1.985, 0.072, 5.5], [2.926, 6.68, 5.737], [4.757, 2.095, 5.736], [3.199, 1.218, 6.2], [4.484, 5.803, 6.2], [2.072, 7.882, 6.796], [0.49, 3.297, 6.796], [2.233, 2.518, 7.031], [0.328, 7.103, 7.031], [4.106, 4.498, 7.357], [3.577, 9.082, 7.356], [1.58, 4.518, 8.391], [0.981, 9.103, 8.391], [4.853, 2.433, 8.517], [2.829, 7.018, 8.518], [4.504, 8.009, 8.71], [3.178, 3.425, 8.71], [0.709, 1.182, 9.699], [1.852, 5.767, 9.699], [0.182, 6.699, 9.786], [2.379, 2.114, 9.786], [3.502, 4.675, 9.997], [4.18, 0.09, 9.997], [0.951, 4.688, 11.118], [1.61, 0.104, 11.118], [2.767, 6.718, 11.306], [4.915, 2.133, 11.306], [3.272, 1.183, 11.417], [4.409, 5.768, 11.417], [1.885, 8.002, 12.412], [0.675, 3.417, 12.412], [2.332, 2.445, 12.542], [0.229, 7.03, 12.542], [4.144, 4.492, 12.721], [3.538, 9.077, 12.721], [1.532, 4.447, 13.868], [1.029, 9.032, 13.868], [4.892, 2.46, 14.035], [2.789, 7.044, 14.035], [4.479, 7.951, 14.164], [3.202, 3.366, 14.164], [0.702, 1.241, 15.04], [1.858, 5.825, 15.04], [0.208, 6.71, 15.309], [2.352, 2.124, 15.309], [3.432, 4.666, 15.455], [4.25, 0.081, 15.455], [5.149, 6.731, 17.436], [2.563, 6.746, 17.576], [3.831, 4.44, 17.472], [5.124, 2.161, 17.576], [1.27, 4.439, 17.572], [2.538, 2.146, 17.436], [3.856, 9.025, 17.472], [1.296, 9.024, 17.572], [3.849, 7.517, 19.644], [1.291, 7.511, 19.641], [2.565, 5.226, 19.652], [3.838, 2.932, 19.644], [5.127, 5.222, 19.61], [1.275, 2.926, 19.642], [2.56, 9.807, 19.611], [5.122, 9.811, 19.652], [5.124, 6.738, 21.8], [2.563, 6.738, 21.8], [3.844, 4.446, 21.8], [5.124, 2.154, 21.8], [1.283, 4.446, 21.8], [2.563, 2.154, 21.8], [3.844, 9.031, 21.8], [1.283, 9.031, 21.8], [3.844, 7.502, 23.928], [1.283, 7.502, 23.928], [2.563, 5.21, 23.928], [3.844, 2.918, 23.928], [5.124, 5.21, 23.928], [1.283, 2.918, 23.928], [2.563, 9.795, 23.928], [5.124, 9.795, 23.928]]}, "run_times": ["search of a film's placings with PET-MAD (80 atoms): 60 s on 16 vCPUs (Intel Xeon).", "r²SCAN+rVV10 relaxation of a slab, 5 runs (32 to 80 atoms): 29 to 185 s each on 16 vCPUs (AMD EPYC, Intel Xeon).", "r²SCAN+rVV10 levels of a slab (80 atoms): 44 s on 16 vCPUs (Intel Xeon)."]}